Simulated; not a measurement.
{"material": "amorphous AlLaO₃ on Si", "family": "amorphous insulators on silicon, germanium and other cubic channels", "design": {"channel": "Si", "host": "Al", "guest": "La", "share": 0.5, "nitrogen": 0}, "what": "one cell of amorphous AlLaO₃", "formula": "Al21La21O63", "method": "Quenched from the melt with the learned potential PET-MAD, which also gave the vibrations, and relaxed with its cell in r²SCAN (our DFT code). The gap with vibrations is from one snapshot, so its difference from the gap at rest is noisy. A gap is at Γ. It passes over one filled level for every 20 anions, and up to as many empty ones that are spread over fewer than ten atoms. The optical permittivity is from r²SCAN in VASP.", "check_against_measurements": {"summary": "This method failed its check, against internal photoemission from one group on 12 channels and photoemission from seven groups on silicon. Between channels, a change in the insulator's conduction edge over the channel's valence edge was 0.68 eV off (root mean square), where 0.5 was allowed and predicting no change gives 0.70. A change of insulator was 0.69 eV off for electrons, against 0.64, and 0.87 for holes, against 0.92. Without silica, both were about twice as far off as predicting no change. Against internal photoemission, the conduction edges of insulators other than silica lay 0.5 eV too low on silicon, on average, and 0.5 eV too high on germanium. Barriers for holes were 0.7 eV too high on average, and Al₂O₃'s and HfO₂'s on silicon 0.9 to 2.3 eV too high. Nine of the alloy channels weren't compared, SiGe among them. The channel's gap, which the barrier for electrons subtracts, is unchecked, as are the density, the permittivity and the bonds.", "properties": {}}, "caveats": ["By our own rule, a cell is partly crystallised if its cations' strongest Bragg peak is over half a perfect crystal's. Glassy ones have 0.15 to 0.4 of it, and some lie between.", "The hybrid's gaps of these glasses can miss those of real films by about 2 eV either way. Silica's is 9.9 eV against a measured 8.9 (Afanas'ev and Stesmans, 2000)."], "quench_ps": 14.1, "partly_crystallised": false, "density_g_cm3": 4.745, "optical_permittivity_zz": 3.444, "gap_ev": {"r2scan": 4.089, "hse06": 5.112, "dielectric_dependent_pbe0": 6.223, "dielectric_dependent_pbe0_with_vibrations": 5.99}, "cations": {"Al": {"anions_around": 4.048, "median_bond_angstrom": 1.761}, "La": {"anions_around": 6.667, "median_bond_angstrom": 2.49}}, "largest_force_left_ev_angstrom": 0.033, "structure_from_learned_potential": {"lattice_angstrom": [[11.598, 0.0, 0.0], [0.0, 11.598, 0.0], [0.0, 0.0, 11.598]], "sites_fractional": [["O", 0.9738, 0.9786, 0.262], ["Al", 0.3738, 0.913, 0.5636], ["Al", 0.2954, 0.124, 0.7575], ["La", 0.5336, 0.8493, 0.329], ["Al", 0.4474, 0.6119, 0.8271], ["O", 0.1864, 0.2211, 0.4514], ["O", 0.5531, 0.1338, 0.9188], ["Al", 0.6629, 0.1922, 0.3375], ["O", 0.4243, 0.7535, 0.8726], ["O", 0.4514, 0.6112, 0.6775], ["Al", 0.1537, 0.7153, 0.5536], ["O", 0.9968, 0.0252, 0.0397], ["O", 0.2601, 0.8194, 0.5509], ["Al", 0.4697, 0.3162, 0.2096], ["O", 0.7802, 0.8971, 0.1433], ["O", 0.7642, 0.5042, 0.5191], ["O", 0.9467, 0.9834, 0.8129], ["O", 0.7771, 0.4746, 0.274], ["O", 0.7653, 0.6809, 0.0115], ["Al", 0.1143, 0.7425, 0.1243], ["O", 0.3528, 0.4047, 0.4929], ["O", 0.5791, 0.5421, 0.8798], ["Al", 0.2292, 0.2527, 0.3063], ["O", 0.7844, 0.0838, 0.9524], ["O", 0.6459, 0.0426, 0.3424], ["O", 0.3508, 0.505, 0.8828], ["O", 0.1107, 0.6149, 0.6579], ["La", 0.2224, 0.9229, 0.3184], ["O", 0.5885, 0.7286, 0.1637], ["O", 0.9736, 0.7821, 0.0732], ["O", 0.1849, 0.392, 0.2736], ["La", 0.6164, 0.5316, 0.1179], ["La", 0.3782, 0.7796, 0.0699], ["La", 0.3438, 0.5703, 0.3194], ["O", 0.5083, 0.8573, 0.6118], ["O", 0.3898, 0.9842, 0.4313], ["O", 0.6716, 0.6762, 0.681], ["O", 0.1521, 0.1355, 0.7222], ["La", 0.1891, 0.0755, 0.0442], ["O", 0.462, 0.9526, 0.1544], ["Al", 0.0482, 0.2393, 0.7525], ["La", 0.9795, 0.1671, 0.3484], ["O", 0.9697, 0.3527, 0.1556], ["O", 0.9272, 0.7169, 0.8306], ["O", 0.3783, 0.2453, 0.7205], ["O", 0.3427, 0.7654, 0.2802], ["La", 0.6976, 0.9899, 0.5431], ["Al", 0.5388, 0.7082, 0.6013], ["O", 0.6235, 0.8798, 0.9656], ["La", 0.0126, 0.9906, 0.6333], ["La", 0.8731, 0.3804, 0.9233], ["Al", 0.9306, 0.0845, 0.9209], ["O", 0.1947, 0.6907, 0.0061], ["O", 0.5101, 0.6628, 0.4552], ["La", 0.4811, 0.9426, 0.8262], ["La", 0.1474, 0.4155, 0.5387], ["O", 0.096, 0.5855, 0.1941], ["Al", 0.6868, 0.1295, 0.8483], ["O", 0.0837, 0.7775, 0.281], ["O", 0.8025, 0.2318, 0.2845], ["La", 0.8879, 0.6581, 0.6348], ["La", 0.1421, 0.5626, 0.8582], ["O", 0.36, 0.0265, 0.6608], ["O", 0.1718, 0.6097, 0.4375], ["O", 0.0834, 0.3841, 0.7361], ["La", 0.5533, 0.4679, 0.4915], ["Al", 0.6895, 0.7951, 0.0741], ["O", 0.6218, 0.2506, 0.4733], ["O", 0.6647, 0.0204, 0.7455], ["Al", 0.0977, 0.4366, 0.153], ["O", 0.3927, 0.5766, 0.1176], ["O", 0.8924, 0.0349, 0.4754], ["Al", 0.8224, 0.3551, 0.1942], ["Al", 0.8568, 0.4897, 0.4011], ["La", 0.6187, 0.0568, 0.1072], ["Al", 0.9121, 0.6752, 0.9766], ["Al", 0.066, 0.6374, 0.3323], ["Al", 0.9306, 0.9232, 0.1277], ["O", 0.953, 0.3786, 0.4497], ["O", 0.9768, 0.54, 0.9788], ["O", 0.5087, 0.4473, 0.2792], ["La", 0.7864, 0.8637, 0.8258], ["Al", 0.6654, 0.5391, 0.7518], ["O", 0.1668, 0.1357, 0.2324], ["O", 0.4356, 0.354, 0.0635], ["La", 0.8896, 0.8413, 0.3805], ["O", 0.7031, 0.8283, 0.4349], ["O", 0.0013, 0.2152, 0.897], ["O", 0.742, 0.3762, 0.0664], ["O", 0.7194, 0.2677, 0.8062], ["Al", 0.3344, 0.466, 0.0315], ["O", 0.5903, 0.2301, 0.2098], ["O", 0.3769, 0.2385, 0.2986], ["O", 0.1901, 0.4222, 0.033], ["O", 0.3154, 0.0559, 0.891], ["La", 0.5068, 0.3285, 0.8456], ["O", 0.8338, 0.865, 0.6366], ["O", 0.6015, 0.4181, 0.6802], ["La", 0.7884, 0.3237, 0.6174], ["La", 0.3933, 0.202, 0.5087], ["O", 0.1984, 0.8908, 0.1197], ["O", 0.8117, 0.4941, 0.76], ["O", 0.0302, 0.8019, 0.5297], ["O", 0.9318, 0.6222, 0.397], ["O", 0.9371, 0.1955, 0.6598]]}, "structure_after_r2scan": {"lattice_angstrom": [[11.874, -0.234, -0.035], [-0.234, 11.277, 0.011], [-0.035, 0.011, 11.743]], "sites_fractional": [["O", 0.9651, 0.9742, 0.2676], ["Al", 0.3798, 0.9179, 0.56], ["Al", 0.2847, 0.118, 0.7517], ["La", 0.5392, 0.8507, 0.3204], ["Al", 0.4423, 0.6117, 0.831], ["O", 0.1943, 0.2138, 0.4528], ["O", 0.5543, 0.1296, 0.9182], ["Al", 0.6652, 0.1897, 0.3334], ["O", 0.4417, 0.7523, 0.8929], ["O", 0.4186, 0.6281, 0.6881], ["Al", 0.1591, 0.7197, 0.5527], ["O", 0.9855, 0.0205, 0.0406], ["O", 0.2686, 0.821, 0.5308], ["Al", 0.4714, 0.3141, 0.206], ["O", 0.7782, 0.8993, 0.1427], ["O", 0.7983, 0.5016, 0.5301], ["O", 0.9081, 0.9811, 0.8179], ["O", 0.7793, 0.4586, 0.3031], ["O", 0.7632, 0.6853, 0.9987], ["Al", 0.1122, 0.7483, 0.1261], ["O", 0.3509, 0.4099, 0.4812], ["O", 0.5701, 0.5302, 0.8652], ["Al", 0.231, 0.2525, 0.3103], ["O", 0.7888, 0.1358, 0.9541], ["O", 0.6437, 0.0374, 0.3449], ["O", 0.3463, 0.5024, 0.8914], ["O", 0.1129, 0.622, 0.6618], ["La", 0.2325, 0.931, 0.3228], ["O", 0.5915, 0.7233, 0.1536], ["O", 0.9704, 0.7757, 0.0812], ["O", 0.1839, 0.3937, 0.2812], ["La", 0.6023, 0.5316, 0.0927], ["La", 0.3696, 0.7782, 0.0778], ["La", 0.3498, 0.5637, 0.3326], ["O", 0.5097, 0.857, 0.6008], ["O", 0.398, 0.0017, 0.4351], ["O", 0.6514, 0.6729, 0.6773], ["O", 0.1419, 0.1289, 0.7236], ["La", 0.1751, 0.0873, 0.0395], ["O", 0.4846, 0.9471, 0.1453], ["Al", 0.0543, 0.2419, 0.7685], ["La", 0.9774, 0.1711, 0.3399], ["O", 0.9682, 0.3553, 0.1726], ["O", 0.9253, 0.7219, 0.8307], ["O", 0.3647, 0.2463, 0.7097], ["O", 0.3488, 0.7712, 0.2828], ["La", 0.6949, 0.9773, 0.5371], ["Al", 0.5185, 0.6995, 0.603], ["O", 0.6404, 0.8924, 0.9585], ["La", 0.9909, 0.9936, 0.6442], ["La", 0.8603, 0.3688, 0.9196], ["Al", 0.9225, 0.0853, 0.9245], ["O", 0.1871, 0.6968, 0.0057], ["O", 0.506, 0.651, 0.4579], ["La", 0.4761, 0.9492, 0.8329], ["La", 0.1604, 0.4072, 0.5434], ["O", 0.0994, 0.5878, 0.1926], ["Al", 0.6851, 0.1327, 0.8463], ["O", 0.0913, 0.783, 0.2842], ["O", 0.799, 0.219, 0.2686], ["La", 0.91, 0.6499, 0.6452], ["La", 0.1434, 0.5606, 0.8626], ["O", 0.3561, 0.0138, 0.672], ["O", 0.175, 0.6081, 0.4409], ["O", 0.1043, 0.3851, 0.7421], ["La", 0.6124, 0.4833, 0.4498], ["Al", 0.6907, 0.7983, 0.0668], ["O", 0.6323, 0.2551, 0.4649], ["O", 0.6635, 0.0223, 0.7421], ["Al", 0.1, 0.4338, 0.1604], ["O", 0.3829, 0.5724, 0.1237], ["O", 0.887, 0.0514, 0.4854], ["Al", 0.8219, 0.3589, 0.1985], ["Al", 0.882, 0.4786, 0.4099], ["La", 0.636, 0.0638, 0.1029], ["Al", 0.9103, 0.6748, 0.9738], ["Al", 0.0787, 0.6372, 0.3311], ["Al", 0.9256, 0.9178, 0.1335], ["O", 0.9692, 0.3641, 0.4523], ["O", 0.9706, 0.5357, 0.969], ["O", 0.5191, 0.4514, 0.2685], ["La", 0.7603, 0.8345, 0.8081], ["Al", 0.6582, 0.53, 0.7394], ["O", 0.164, 0.1379, 0.2307], ["O", 0.4354, 0.3511, 0.061], ["La", 0.8956, 0.8321, 0.3913], ["O", 0.7078, 0.8178, 0.4203], ["O", 0.0179, 0.2107, 0.912], ["O", 0.7475, 0.3933, 0.0734], ["O", 0.6915, 0.2785, 0.7999], ["Al", 0.3291, 0.4583, 0.0365], ["O", 0.5876, 0.229, 0.2116], ["O", 0.3745, 0.2436, 0.2943], ["O", 0.1875, 0.4108, 0.0417], ["O", 0.31, 0.0694, 0.8918], ["La", 0.4909, 0.3207, 0.8384], ["O", 0.8334, 0.8504, 0.6228], ["O", 0.5947, 0.4223, 0.6482], ["La", 0.7798, 0.3123, 0.6218], ["La", 0.4068, 0.2199, 0.5051], ["O", 0.1993, 0.8978, 0.1221], ["O", 0.8008, 0.4929, 0.7627], ["O", 0.0403, 0.8103, 0.5379], ["O", 0.948, 0.6181, 0.3947], ["O", 0.9243, 0.2128, 0.7007]]}, "run_times": ["r²SCAN and HSE06 on the channel's crystal in our DFT code (8 atoms): 26 s on 16 vCPUs (Intel Xeon).", "melt, quench and vibrations of the glass with PET-MAD, 6 runs (105 atoms): 854 to 948 s each on 4 vCPUs (Intel Xeon).", "r²SCAN relaxation of the glass in our DFT code, 6 runs (105 atoms): 147 to 746 s each on 16 vCPUs (AMD EPYC, Intel Xeon).", "levels of the glass in our DFT code, once with HSE06 and twice with dielectric-dependent PBE0, 6 runs (105 atoms): 318 to 396 s each on 16 vCPUs (AMD EPYC, Intel Xeon).", "melt and quench of the insulator on the channel with PET-MAD, 10 runs (219 atoms): 588 to 718 s each on 16 vCPUs (Intel Xeon).", "r²SCAN relaxation of the stack in our DFT code, 10 runs (219 atoms): 97 to 202 s each on 16 vCPUs (AMD EPYC, Intel Xeon)."]}